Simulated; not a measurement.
{"formula": "NbRhGa", "space_group": "P6_3/mmc", "property": "electric field gradients and quadrupole couplings", "method": {"name": "r²SCAN", "program": "dft", "known_error": "In our tests on 74 crystals, 83 quadrupole couplings of various elements lay typically 10% from the measured ones, and within 25% four times in five, though small ones can be far off."}, "notes": ["The gradients are for atoms at rest. Vzz is the tensor's principal value of largest size. A coupling is the size of eQVzz/h, for the isotope's tabulated quadrupole moment Q (Stone, IAEA, INDC(NDS)-0833, 2021)."], "caution": "Some of these results are doubtful; see the notes after them.", "values": {"sites": {"Nb": {"Vzz_1e21_V_per_m2": 1.9, "asymmetry": 0.0, "isotope": "93Nb", "quadrupole_coupling_size_MHz": 14.7, "highest_NQR_line_MHz": 2.45}, "Rh": {"Vzz_1e21_V_per_m2": 4.31, "asymmetry": 0.0}, "Ga": {"Vzz_1e21_V_per_m2": 2.76, "asymmetry": 0.0, "Vzz_axis": "along c (towards a neighbouring Rh)", "isotope": "69Ga", "quadrupole_coupling_size_MHz": 11.4, "highest_NQR_line_MHz": 5.72}}}, "structure": {"cell": {"a": 4.457, "c": 5.254}, "sites": [["Nb", "2a", 0, 0, 0], ["Rh", "2c", "1/3", "2/3", 0.25], ["Ga", "2d", "1/3", "2/3", 0.75]], "relaxed_in": "r²SCAN", "starting_structure": "a calculated one from the Open Quantum Materials Database"}, "ground_state": {"method": "r²SCAN", "program": "dft", "energy_above_hull_meV_per_atom": 0, "magnetic_order": "none"}, "notes_on_the_results": {"notes": ["By Löwdin's projections, Ga's p orbital along the axis of Vzz holds 0.78 electrons, and the two across it 0.82 each on average. These counts move charge from anions to cations, so they compare only between sites with like neighbours, and to about 0.03 electron. In our tests an imbalance of under 0.2 electron followed the gradient poorly.", "At Nb and Rh, a coarser mesh of k-points may change the gradient by up to a quarter, or by 0.04 × 10²¹ V/m² where it is small."]}, "run_times": {"this_property": ["r²SCAN single point with electric field gradients, 2 runs (6 atoms): 15 s (2,352 k-points) and 24 s (5,184 k-points) on 4 vCPUs (AMD EPYC).", "r²SCAN single point (6 atoms, 1,210 k-points): 11 s on 4 vCPUs (AMD EPYC).", "Together these used 3.3 vCPU-minutes."]}}